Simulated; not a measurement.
{"formula": "Ra2UF8", "space_group": "C2/m", "property": "band gap", "method": {"name": "HSE06, without phonons or spin–orbit coupling", "program": "dft", "known_error": "We have no test on such magnets, and in our tests on four magnetic dioxides of actinides HSE06 missed the measured gap by 0.3 eV on average."}, "notes": ["Spin–orbit coupling, which is left out, splits a partly filled f shell, and may change this gap markedly.", "Coordinates of k are in the reciprocal axes of the conventional cell.", "The remaining notes are on the crystal's structure and ground state.", "Nearly all the compounds of Ra from which the hull is built are copies of like elements' compounds, so a missing competing phase is likelier than usual.", "The ground state's moments on uranium are the spins alone, without the orbital moments that spin–orbit coupling brings. The real moments on uranium, and their order, may be quite different, or they may vanish.", "r²SCAN+U can choose the wrong magnetic order, or give one to a crystal that really has none."], "caution": "The crystal's structure or ground state is in some doubt; see the notes after the results.", "structure": {"cell": {"a": 15.511, "b": 4.333, "c": 5.827, "beta": 110.91}, "sites": [["Ra", "4i", 0.3255, 0, 0.3206], ["U", "2a", 0, 0, 0], ["F", "4i", 0.0949, 0, 0.3802], ["F", "4i", 0.128, 0, 0.9196], ["F", "4i", 0.2852, 0, 0.7471], ["F", "4i", 0.4902, 0, 0.1997]], "relaxed_in": "r²SCAN+U (U = 1 eV on uranium)", "starting_structure": "a guess, made by putting other elements into another crystal's structure, with its cell estimated from like compounds, by learned potentials and a fit to DFT's volumes"}, "values": {"band_gap_eV": 3.61, "gap_type": "direct", "valence_top_at": "zone-boundary point k = (1, 0, 0)", "conduction_bottom_at": "zone-boundary point k = (1, 0, 0)", "least_direct_gap_eV": 3.61, "band_gap_with_spin_orbit_eV": null, "sizes_of_the_largest_moments_within_atomic_spheres_μB": {"U": 1.67}}, "ground_state": {"method": "r²SCAN+U", "program": "dft", "energy_above_hull_meV_per_atom": 0, "band_gap_eV": 2.08, "band_gap_with_spin_orbit_eV": 1.97, "magnetic_order": "ferromagnetic", "kind_of_order_is_decided_in_this_method": false}, "notes_on_the_results": {"notes": ["Both edges belong to the majority spin.", "The valence bands are as high at the zone-boundary point k = (1, 0, −0.5), to within 0.01 eV.", "HSE06 with spin–orbit coupling isn't set up here for magnets. The change that the coupling makes in r²SCAN+U would leave a gap of 3.50 eV, but what it does to this partly filled shell there needn't hold in HSE06.", "The remaining notes are on the crystal's structure and ground state.", "The magnetic order is undecided, since the lowest states are too close to rank with confidence."]}, "run_times": {"this_property": ["HSE06 single point with band energies, 2 runs (11 atoms, 48 k-points, bands at 5 k-points, spin-polarised): 8.2 min each on 16 vCPUs (Intel Xeon).", "PBEsol+U single point, 2 runs (11 atoms, 15 k-points, spin-polarised): 7 to 10 s each on 4 vCPUs (Intel Xeon).", "PBEsol+U search for the lowest filling of the orbitals (11 atoms, 15 k-points, spin-polarised, light settings): 26 s on 4 vCPUs (Intel Xeon).", "Together these used 4.4 vCPU-hours."]}}